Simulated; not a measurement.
{"formula": "PrBS3", "space_group": "Pna2_1", "property": "electronic permittivity and Born charges", "method": {"name": "HSE06 perturbation theory, with the ions held, on the structure from r²SCAN", "program": "our DFT code", "known_error": "In our tests of HSE06 on 19 crystals without moments, the electronic permittivity was typically 2% from the measured one, and at worst 35% too low, but no tested crystal had 4f in the core."}, "notes": ["The indices and the reflectance, at normal incidence, hold well below the gap and above the vibrations, and the polarisability is by Clausius and Mossotti's relation. A single permittivity is a mean over directions, and the single index and the reflectance follow from the mean electronic permittivity. The principal indices are listed lowest first, and the birefringence is their spread.", "Tensors have x along a and y in the plane of a and b, and a Born tensor is that of the atom at its site's listed position, with a row for each direction of the field. An element's sites are numbered in the structure's order.", "The structure's stability wasn't tested in HSE06.", "The remaining notes are on the crystal's structure and ground state.", "Pr is calculated as trivalent, with its 4f electrons held in the core, so their moment and levels are left out. Its PAW file is pslibrary's, regenerated with an added f projector that was set by agreement with VASP.", "The gap in r²SCAN is usually too narrow, but the 4f levels that are left out, above all Pr's and Tb's, can really lie inside a wide gap, and make the real one narrower still."], "caution": "Some of these results are doubtful; see the notes after them.", "structure": {"cell": {"a": 7.676, "b": 6.034, "c": 8.99}, "sites": [["Pr", "4a", 0.1144, 0.0713, 0], ["B", "4a", 0.146, 0.5963, 0.1715], ["S", "4a", -0.0017, 0.4039, 0.5133], ["S", "4a", 0.1725, 0.8348, 0.2937], ["S", "4a", 0.2041, 0.8665, 0.7022]], "relaxed_in": "r²SCAN", "starting_structure": "a measured one from the Crystallography Open Database"}, "values": {"electronic_permittivity": 5.8, "refractive_index": 2.41, "principal_refractive_indices": [2.337, 2.436, 2.449], "birefringence": 0.111, "reflectance_below_the_gap": 0.171, "electronic_polarisability_Å3_per_formula_unit": 15.3, "electronic_permittivity_tensor": [[5.46, 0, 0], [0, 6.0, 0], [0, 0, 5.93]], "born_charges_e": [{"site": "Pr", "mean": 4.09, "tensor": [[3.77, 0, -0.35], [-0.06, 4.21, -0.46], [0.16, -0.27, 4.28]]}, {"site": "B", "mean": 1.64, "tensor": [[1.32, -0.98, 1.02], [-0.69, 1.86, 0.57], [0.91, 0.93, 1.73]]}, {"site": "S1", "mean": -1.94, "tensor": [[-1.99, -0.24, 0.83], [-0.25, -2.25, 0.06], [0.86, 0.13, -1.58]]}, {"site": "S2", "mean": -1.93, "tensor": [[-1.23, 0.55, 0.04], [0.5, -1.96, -0.16], [-0.16, -0.3, -2.61]]}, {"site": "S3", "mean": -1.85, "tensor": [[-1.87, -0.43, 0.07], [-0.36, -1.86, -0.63], [0.21, -0.65, -1.83]]}]}, "ground_state": {"method": "r²SCAN", "program": "our DFT code", "energy_above_hull_meV_per_atom": 0, "magnetic_order_without_4f_moments": "none"}, "notes_on_the_results": {"notes": ["The field's k-mesh was a little too coarse. So HSE06's response is corrected by two thirds of the change that r²SCAN shows from that mesh to a converged one, since HSE06's electronic permittivity changed by about that share in our tests. Uncorrected, the mean electronic permittivity is 5.71."]}, "run_times": {"this_property": ["Our DFT code, HSE06 single point (20 atoms, 12 k-points): 68 s on 16 vCPUs (AMD EPYC).", "Our DFT code, HSE06 DFPT permittivity and Born charges with their ground state (20 atoms, 12 k-points): 8.7 min on 32 vCPUs (AMD EPYC).", "Our DFT code, r²SCAN DFPT permittivity and Born charges with their ground state, 2 runs (20 atoms): 54 s (12 k-points) and 2.6 min (54 k-points, 96-point k-mesh for the field's response in a reduced basis) on 16 vCPUs (AMD EPYC).", "Together these used 5.9 vCPU-hours."]}}